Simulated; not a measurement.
{"fragment": "NH2", "formula": "H2N", "face": "Al₃Sc(111)", "about": "Part of a network of reactions for the thermal atomic layer deposition of Al3Sc on itself. The slab was cut from the crystal at rev-vdW-DF2's lattice (a = 4.094 Å), and is 7.3 Å thick, with its lowest 50% of atoms held and Al and Sc outermost. In rev-vdW-DF2 it had the lowest surface energy of 9 endings of 5 low-index faces that aren't polar, each in its smallest cell, at chemical potentials midway between those of the film's equilibria with its two neighbouring solids. In rev-vdW-DF2's tests of this slab with Cl, CO and an adatom, a finer k-mesh than the energies' moved an energy of adsorption by up to 0.03 eV (2.3%), a wider cell (where the site was the same) by 0.04 eV (2.8%), and more held layers by 0.11 eV (7.6%), where the percentages are of those energies' mean size.", "method": "Plane-wave PAW DFT. rev-vdW-DF2 made the structures and vibrations, from starts that learned potentials proposed, and r²SCAN+rVV10, optB88-vdW and RPBE are single points on those structures. optB88-vdW is close kin to rev-vdW-DF2, so their agreement shows little, and RPBE has no dispersion, so it binds large fragments too weakly. A star marks what is adsorbed. Each fragment is alone in its cell on a clean face, where a film that grows is crowded and rough. Energies are electronic, with no zero-point energy unless they say so. The slab is Al48Sc16, with its lowest 32 atoms held, in a cell of 1.16 nm² by 22.5 Å, with a dipole correction. Its k-mesh is 2×2 shifted for structures and 3×3 shifted for energies, which are extrapolated from a Gaussian smearing of 0.2 eV. Each energy had a search for lower electronic states. rev-vdW-DF2's also tested for a magnet, and the other methods have spin only where it found one. Free molecules and solids were relaxed in rev-vdW-DF2 too, in cells and meshes of their own, and each method has one cutoff for them and the slab. Atoms count as bonded within 1.22 times the sum of their covalent radii plus 0.1 Å, and hollows of different stacking aren't told apart. Wavenumbers are with the slab held still, so by the reduced mass the stretch of a bond to one of its atoms is too low, by up to about half where that atom is much the lighter.", "search": "The learned potential PET-MAD relaxed 32 starts, which were made by docking it at random sites. It then tried 16 changes to the lowest. Another learned potential relaxed 96 more starts. DFT relaxed 2 of the proposed structures.", "known_errors": ["Against 9 binding energies of H, O and small molecules on Ru, Rh and Ir, derived from measurements, the mean absolute error was 0.33 eV (29% of the mean size) in rev-vdW-DF2, 0.49 (43%) in r²SCAN+rVV10, 0.33 (29%) in optB88-vdW and 0.29 (25%) in RPBE. In rev-vdW-DF2, all of them were too strong. RPBE's error is mostly that of NH₃ and two alkanes, which it binds too weakly or not at all. In rev-vdW-DF2, 7 differences between them of over 0.2 eV (0.61 on average) were 25% off, and 100% had the right sign. So rev-vdW-DF2 missed our pass mark (0.2 eV and 25%, with differences under 50% off and 85% right in sign). Trends between faces are barely tested. No measured case had a halogen, a precursor or a large ligand, or was on Mo or a compound.", "A random 75 early fragments were searched again, about three times as hard and from another seed. In rev-vdW-DF2 that found a state over 0.1 eV lower (3% of a mean formation energy) in 6 of them, by at most 0.8 eV. The larger ones among them had had about 50 to 65 starts on PET-MAD, where later ones have 112."], "formation_energy_eV": {"reaction": "NH3(g) → NH2* + 0.5 H2(g)", "rev-vdW-DF2": -1.03, "r²SCAN+rVV10": -1.1, "optB88-vdW": -1.1, "RPBE": -0.57, "range": "0.53 eV, 56% of their mean size (0.07 eV without RPBE)", "signs": "agree"}, "in_rev-vdW-DF2": {"bonded": "N to 1 Al and 1 Sc", "bonds_to_the_slab_Å": {"N1–Al(s)": [1.96], "N1–Sc(s)": [2.23]}, "own_bonds_Å": {"N1–H2": 1.03, "N1–H3": 1.03}, "bader_charge_e": -0.81, "bader_charges_e": {"N1": -1.51, "H2": 0.34, "H3": 0.35}, "work_function_eV": {"clean": 4.43, "with_it": 4.13}, "d_band_centre_of_the_bonded_atoms_when_clean_eV": 1.95, "largest_move_of_a_slab_atom_Å": 0.26, "wavenumbers_cm-1": "169 311 427 502 669 679 1494 3324 3401", "structure_Å": "N1 0.00 0.00 1.52; H2 -0.07 0.85 2.09; H3 -0.06 -0.80 2.16; Sc(s) 1.60 -0.09 -0.04; Al(s) -1.33 -0.11 0.08"}, "run_times": ["a search for a fragment's poses with the learned potential PET-MAD (67 atoms): 111 s on 16 vCPUs (AMD EPYC).", "relaxations with a learned potential, and not DFT (67 atoms): 10 s on one shared H100.", "rev-vdW-DF2 relaxation of a slab, 3 runs (64 to 67 atoms): 17 to 79 s each on 16 vCPUs (AMD EPYC).", "rev-vdW-DF2 single point on a slab, with a search for lower electronic states, 3 runs (64 to 67 atoms): 12 to 167 s each on 16 vCPUs (AMD EPYC).", "r²SCAN+rVV10 single point on a slab, with a search for lower electronic states, 2 runs (64 to 67 atoms): 69 to 102 s each on 16 vCPUs (AMD EPYC).", "optB88-vdW single point on a slab, with a search for lower electronic states, 2 runs (64 to 67 atoms): 29 to 34 s each on 16 vCPUs (AMD EPYC).", "RPBE single point on a slab, with a search for lower electronic states, 2 runs (64 to 67 atoms): 24 to 25 s each on 16 vCPUs (AMD EPYC).", "rev-vdW-DF2 force constants of an adsorbate by finite differences in the DFT code (67 atoms): 192 s on 16 vCPUs (AMD EPYC)."]}